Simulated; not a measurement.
{"film": "amorphous In–Ga–Zn oxide (In:Ga:Zn = 1:1:2)", "defect": "one added H", "method": "Plane-wave PAW DFT in VASP 6.6.1, with the potentials In_d, Ga_d_GW, Zn, O and H, at 450 eV, in a periodic amorphous cell of about 72 metal atoms, made self-consistent at the one k-point (¼, ¼, ¼). Each run begins with a rough one in PBEsol, which in a charged cell gives a BRMIX warning, as it starts from neutral atoms. Every run is a single point at a structure that r²SCAN relaxed in our DFT code, in a cell that a learned potential had quenched. A defect's structure is a minimum from a search about one site. It needn't be the lowest there, nor its charge the stable one. The cell has one defect for about 100 O, and a uniform background cancels any charge. Its O are matched to the perfect film's by the least movement, which also names any vacant site, and a distance from the defect is from the nearest of that site and its H. r²SCAN and LAK are meta-GGAs, and HSE06 is a screened hybrid. A shift is a core electron's binding energy, as XPS sees it, less its element's mean in the perfect cell. An initial-state shift has no hole, and is that of the depth of r²SCAN's 1s level, for the metals too. A shift with the hole comes from the cost in total energy of taking an electron from one atom's O 1s, In 3d, Ga 2p or Zn 2p shell and out of the cell, while the valence electrons relax, without spin, and the atoms and the other core electrons are held. That cost less the 1s level's depth is set against its mean over eight O, or two atoms of that metal, drawn at random from the perfect cell, and the difference is added to the initial-state shift. A defect's cell is aligned with the perfect one on the levels of the half of the atoms that lie furthest from the defect. The atoms described are any hydroxyl's O, the nearest metal to any H on metal and, where electrons are trapped, the nearby metal or pair of metals whose spheres gain most s electrons in r²SCAN. Beside an H, those must also match the metals that hold the electrons in our DFT code. If that leaves no O or no metal, the most changed one is added, which is that within 4 Å whose 1s level the defect moves most, up or down. In, Ga and Zn count as bonded to O within 2.65, 2.35 and 2.5 Å, and to H within 2.45, 2.2 and 2.25, and H to O within 1.3.", "film's_making": "The film is modelled by 8 cubic, periodic and stoichiometric cells of 162 atoms, with no surface and no hydrogen of their own. A learned potential cooled each from a melt, at 30 K/ps from 1,900 to 700 K, at no pressure. Most compositions were cooled more slowly, but those like this one then tend to crystallise. r²SCAN relaxed the cells to zero pressure, though a cube keeps a shear stress of about 1 GPa, and aged them: it put a vacancy (neutral, and +2) or a proton at each O, or a hydride beside each metal atom, relaxed, undid that and relaxed again, and kept any form that was over 0.04 eV lower with no O–O or metal–metal bond. A wider search can still find lower ones. A sputtered or ALD film isn't made so, and its structure may differ.", "known_errors": "An initial-state shift can have the wrong sign beside a defect: in our first 450 or so defects, r²SCAN's hole added 0.4 to 1.0 eV at a hydroxyl, and took 0.3 to 1.0 eV from a metal with trapped electrons, 0.2 ± 0.1 from a hydride's metal and 0.1 ± 0.2 from an O beside a vacancy. Beside a charged defect that was alone, with no free carriers, the shifts would be roughly 0.2 eV higher for each positive charge and lower for each negative one, which can be 100% of them, and that isn't added. The few drawn atoms leave the zero of the shifts with a hole unsure by about 0.04 eV, or 8% of a shift of 0.5 eV. In five defects' cells, a cutoff of 600 eV or four k-points moved r²SCAN's shifts by at most 0.01 eV, or 2% of their mean size. Between gases, such shifts were within about 5% of those of PySCF with all electrons, though each metal had only two or three gases. No larger cell was tried, and no second code has repeated a film.", "lab_check": "Against hydroxyls' measured O 1s shifts in eight crystalline hydroxides and oxyhydroxides, r²SCAN's were 14% (0.16 eV) off on average, mostly too small, which passes our bar of 25%. LAK's and HSE06's were 12% off. In amorphous InGaZnO₄, ZnGa₂O₄ and ZnAl₂O₄, seven separations of O 1s from a metal's line, less the same in that metal's own oxide, were 92% (0.23 eV) off in r²SCAN, which misses that bar, though the sources themselves scatter by 0.1 to 0.3 eV. The shifts of metal–metal bonds in GaSe and InSe had the right sign and were 33% too small, but are too few for a test. No shift at a vacancy or a hydride was checked.", "series": "XPS shifts: added H atoms in amorphous In–Ga–Zn oxide (In:Ga:Zn = 1:1:2)", "cell": {"name": "cell 2, site 103", "atoms_with_no_defect": "In18 Ga18 Zn36 O90", "side_Å": 12.79, "film's_density_g/cm³": 5.67}, "charge": "−1", "hydrogen_is": "a hydroxyl", "atoms_within_4_Å_of_the_defect_or_described_below,_by_their_numbers_in_this_cell,_xyz_in_Å": "H 162: 0.00 0.00 0.00; O 83: -0.97 -0.18 0.01; O 82: 1.76 -0.56 0.05; Ga 20: -1.69 0.20 -1.65; O 144: -0.01 0.36 -2.39; In 6: -0.76 -2.15 1.45; In 9: -1.66 0.32 2.21; O 141: -0.81 2.15 1.84; Zn 39: 2.77 1.03 -0.19; In 13: 1.75 -0.93 -2.21; O 72: -1.12 3.03 -0.99; Ga 22: 2.68 -1.65 1.23; O 87: 2.09 2.36 -1.49; O 78: -0.73 -3.41 -0.26; O 143: 1.33 -2.74 1.81; O 137: -2.69 -1.28 -2.10; Zn 46: -1.51 -2.75 -1.94; O 161: -3.07 1.43 -1.71; Ga 24: -1.41 3.48 0.75", "about_this_form": ["In r²SCAN this form's highest filled level lies over the conduction edge or within 0.3 eV of it, so in a larger cell the band may take its electrons.", "Its H is bonded as at charge +1, and metals nearby trap the two further electrons. Except in Ga-rich films with no In, such forms nearly always lie over their site's form at +1 in HSE06, even with the Fermi level at the conduction edge.", "The film doesn't go back once this defect is undone, so its changes include a lasting rearrangement."], "atoms": [{"line": "O 1s of atom 83", "is": "a hydroxyl's O", "neighbours_(and_how_many_O_each_metal_has)": "Ga at 1.85 Å (4 O), In at 2.36 Å (4 O), In at 2.44 Å (5 O); H at 0.984 Å", "from_the_defect_Å": 0.98, "in_the_perfect_film": "Ga at 1.84 Å (4 O), In at 2.05 Å (5 O), In at 2.06 Å (5 O)", "moved_from_there_Å": 0.53, "initial-state_shift_in_r²SCAN_eV": 0.48, "of_which_the_change_from_the_perfect_film_eV": 0.42, "shift_with_the_hole_eV": {"r²SCAN": 0.96, "LAK": 1.05, "HSE06": 0.91}}, {"line": "In 3d of atom 6", "is": "a metal with a share of the trapped electrons", "neighbours": "O at 2.12, 2.20, 2.35, 2.39 and 2.44 Å; nearest metal In at 2.74 Å", "from_the_defect_Å": 2.7, "in_the_perfect_film": "O at 2.06, 2.11, 2.11, 2.26 and 2.29 Å; nearest metal Zn at 3.10 Å", "moved_from_there_Å": 0.24, "s_electrons_gained_in_r²SCAN": 0.15, "initial-state_shift_in_r²SCAN_eV": 0.43, "of_which_the_change_from_the_perfect_film_eV": -0.05, "shift_with_the_hole_eV": {"r²SCAN": -0.19, "LAK": -0.19, "HSE06": -0.25}}, {"line": "In 3d of atom 9", "is": "a metal with a share of the trapped electrons", "neighbours": "O at 2.05, 2.12, 2.22 and 2.36 Å; nearest metal In at 2.74 Å", "from_the_defect_Å": 2.78, "in_the_perfect_film": "O at 2.03, 2.05, 2.06, 2.20 and 2.27 Å; nearest metal Zn at 3.20 Å", "moved_from_there_Å": 0.67, "s_electrons_gained_in_r²SCAN": 0.12, "initial-state_shift_in_r²SCAN_eV": 0.13, "of_which_the_change_from_the_perfect_film_eV": -0.04, "shift_with_the_hole_eV": {"r²SCAN": -0.47, "LAK": -0.5, "HSE06": -0.51}}], "other_atoms_within_4_Å": {"columns": "the atom (and its neighbours), its distance from the defect in Å, its initial-state shift in r²SCAN, and the change in that from the perfect film, in eV", "rows": ["O 82 (InGaZn) 1.85 0.03 0.24", "Ga 20 (4 O) 2.37 0.19 0.04", "O 144 (InGa2) 2.41 0.06 -0.01", "O 141 (InGaZn) 2.95 -0.41 0.15", "Zn 39 (4 O) 2.96 0.06 0.42", "In 13 (5 O) 2.96 0.22 0.35", "O 72 (InGa2) 3.38 0.32 -0.07", "Ga 22 (4 O) 3.38 0.04 0.12", "O 87 (InGaZn2) 3.49 -0.57 -0.05", "O 78 (InZn3) 3.50 0.47 0.10", "O 143 (In2Ga) 3.54 0.00 -0.11", "O 137 (GaZn2) 3.65 0.03 0.15", "Zn 46 (4 O) 3.69 0.01 0.22", "O 161 (Ga3) 3.79 0.37 -0.46", "Ga 24 (4 O) 3.83 0.15 0.06"]}, "initial-state_shifts_in_r²SCAN_of_the_cell's_89_O_other_than_a_hydroxyl's": {"mean_change_from_the_perfect_film_of_the_9_within_4_Å_eV": -0.01, "greatest_eV": {"here": 0.88, "at_the_same_sites_in_the_perfect_film": 0.83}, "number_over_+0.8_eV": {"here": 2, "at_the_same_sites_in_the_perfect_film": 2}}, "rough_addition_to_the_shifts_beside_the_defect_if_it_were_alone,_with_no_background_or_free_carriers,_as_a_point_charge_in_the_film's_calculated_static_permittivity_eV": -0.23, "mean_seconds_for_one_hole_on_16_vCPUs,_with_the_last_two_starting_from_r²SCAN's_orbitals": {"the start in PBEsol": 286, "r²SCAN": 452, "LAK": 553, "HSE06": 2798}, "run_times": ["r²SCAN ground state, with core levels and field gradients, in VASP, 2 runs (162 to 163 atoms): 409 to 608 s each on 16 vCPUs (AMD EPYC).", "single points with a core hole in r²SCAN, then LAK, then HSE06, in VASP, 3 runs (163 atoms): 2,880 to 5,255 s each on 16 vCPUs (AMD EPYC, Intel Xeon).", "LAK ground state, with core levels and field gradients, in VASP (163 atoms): 609 s on 16 vCPUs (Intel Xeon).", "HSE06 ground state, with core levels and field gradients, in VASP (163 atoms): 3,505 s on 16 vCPUs (AMD EPYC)."]}